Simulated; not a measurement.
{"formula": "ScZn2Sn", "space_group": "P4/mmm", "property": "relaxed structure and formation energy", "method": {"name": "r²SCAN", "program": "dft", "known_error": "On alloys and other crystals with few anions or none in our tests, it missed measured formation enthalpies by 0.05 eV per atom and volumes by 1.5% on average. Its competing phases and elements may have used any of our builds. Put on one zero, their energies agreed within 0.13 meV per atom in nine of ten, but about one magnetic run in fifty ended in another state."}, "notes": ["A learned potential took the relaxation's first steps, and DFT finished it. No distortion of lower symmetry was looked for, except any that an order of spins or orbitals brings, so the crystal may be unstable against one.", "The values with spin–orbit coupling rest on a further run, with no atom moved. All the others leave it out.", "The hull is built from a list of measured and predicted phases of these elements, in the same method. Most of those were relaxed by a learned potential and then loosely by DFT, which in a few left the potential's cell as it was.", "In our tests the cohesive energies of 22 transition metals missed by 0.4 eV per atom on average, and a compound carries its elements' errors in proportion.", "The states at the Fermi level are averaged over about 0.1 eV.", "The formation energy is relative to hcp Sc (ferromagnetic in r²SCAN, unlike the real metal; the moments lower that metal by about 40 meV per Sc atom), hcp Zn and grey Sn.", "Our list of phases has no other structure of this formula, so none was compared.", "r²SCAN puts grey tin, the reference for Sn, about 0.1 eV per atom too far below white tin, the metal (against the real difference in Mehl et al., arXiv:2010.07168). So a metal's formation energy can be about 0.1 eV too high for each Sn atom, as our fit to measured intermetallics also finds, with a wide scatter. That changes its energy above the hull only where elemental Sn is a competing phase."], "values": {"formation_energy_eV_per_atom": -0.384, "energy_above_hull_meV_per_atom": 13, "cohesive_energy_eV_per_atom": 2.94, "band_gap_eV": 0.0, "states_at_fermi_level_per_eV_per_atom": 0.27, "unenhanced_sommerfeld_coefficient_mJ_per_K2_per_mol_of_atoms": 0.64, "density_g_per_cm3": 6.7, "volume_Å3_per_atom": 18.24, "magnetic_order": "none", "formation_energy_with_spin_orbit_eV_per_atom": -0.384, "band_gap_with_spin_orbit_eV": 0.0, "states_at_fermi_level_with_spin_orbit_per_eV_per_atom": 0.27, "dimensions_of_bonding": 3, "is_polar": false, "nearest_neighbours_Å": {"Sc–Sn": 2.94, "Zn–Zn": 2.94}, "neighbours": {"Sc": "4 Sn at 2.94 Å and 8 Zn at 2.96 Å [cuboctahedron]", "Zn": "4 Zn at 2.94 Å, 4 Sc at 2.96 Å and 4 Sn at 2.96 Å [cuboctahedron]", "Sn": "4 Sc at 2.94 Å and 8 Zn at 2.96 Å [cuboctahedron]"}, "lowest_mixture_of_other_formulas": [{"formula": "ScZnSn", "space_group": "P6_3/mmc", "share_of_atoms": 0.65, "formation_energy_eV_per_atom": -0.508, "structure_is_by_analogy": true}, {"formula": "Sc2Zn17", "space_group": "R-3m", "share_of_atoms": 0.317, "formation_energy_eV_per_atom": -0.212, "structure_is_by_analogy": true}, {"formula": "Sn", "share_of_atoms": 0.033}], "energy_above_that_mixture_meV_per_atom": 13}, "structure": {"cell": {"a": 4.158, "c": 4.221}, "sites": [["Sc", "1a", 0, 0, 0], ["Zn", "2e", 0, 0.5, 0.5], ["Sn", "1c", 0.5, 0.5, 0]], "relaxed_in": "r²SCAN", "before_relaxation": {"source": "a calculated one, made by putting other elements into a structure from the Materials Project or the Crystallography Open Database and relaxing it with the learned potential PET-OMat", "space_group": "P4/mmm", "cell": {"a": 4.192, "c": 4.278}, "sites": [["Sc", "1a", 0, 0, 0], ["Zn", "2e", 0, 0.5, 0.5], ["Sn", "1c", 0.5, 0.5, 0]]}}, "notes_on_the_results": {"notes": ["The relaxed crystal is itself among the listed phases, one from OQMD.", "No lower state came from starting with parallel spins."]}, "run_times": {"relaxation_and_ground_state": ["r²SCAN single point, 4 runs (4 atoms): from 5 s (432 k-points, light settings) to 7 s (432 k-points, spin-polarised, light settings) on 4 vCPUs, summing to 26 s.", "r²SCAN relaxation (4 atoms, 490 k-points, 5 steps): 6 s on 4 vCPUs (AMD EPYC).", "r²SCAN relaxation (4 atoms, 2,816 k-points, 4 steps): 8 s on 16 vCPUs (AMD EPYC).", "r²SCAN single point with band energies (4 atoms, 588 k-points, bands at 270 k-points): 10 s on 4 vCPUs (Intel Xeon).", "r²SCAN single point with density of states (4 atoms, 2,000 k-points): 10 s on 4 vCPUs (AMD EPYC).", "r²SCAN+SOC single point with density of states (4 atoms, 2,000 k-points): 12 s on 16 vCPUs (Intel Xeon).", "Together these used 8.8 vCPU-minutes."]}}